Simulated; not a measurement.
{"conductor": "Mo (bcc)", "boundary": "Σ19 (116)[1-10] symmetric tilt boundary", "disorientation_deg": 26.5, "guest": "Ta", "series": ["The resistance that guests add to the Σ19 (116)[1-10] symmetric tilt boundary of Mo (bcc)", "The resistance that Ta adds to conductors' grain boundaries"], "method": "Landauer transmission at zero bias between two semi-infinite perfect crystals, from plane-wave PAW DFT in our DFT code, in r²SCAN, PBEsol and LAK (the meta-GGA of Lebeda, Aschebrock and Kümmel), all on one structure. The junction's potential comes from a slab of 97 atoms, with about 15 Å or more of each crystal, k-points that span 38 Å or more, a Gaussian smearing of 0.1 eV and no search for lower electronic states. Each crystal's potential comes from a bulk run of its own. The plane waves fade out smoothly around 450 eV in r²SCAN, 300 eV in PBEsol and 570 eV in LAK. The conductance per area, G, is averaged over the electrons' energies at 300 K, with the atoms at rest, and is summed over 977 inequivalent k-points in r²SCAN, which the program refined. With G₁ and G₂ the perfect crystals' ballistic conductances, the specific resistance is 1/G − (1/G₁ + 1/G₂)/2, a formula that takes the arriving electrons' directions to be randomised. 1 fΩ m² is 10⁻¹⁵ Ω m². Those sizes and methods are of the cell with 3.27 guests per nm². The clean boundary has the same cutoffs, in its own repeat.", "structure_found_by": "The clean boundary is flat, ordered and at 0 K. 2,052 trials on interatomic potentials, ranked by the learned potential PET-MAD, proposed its forms. r²SCAN relaxed the best in a periodic bicrystal, whose boundaries are about 14 Å apart, and this is the lowest that ended soundly, or the simplest that ties with it. It was then set between two perfect crystals at r²SCAN's lattice, which were held at the offset of that bicrystal's grains, and r²SCAN relaxed the 20 Å between them again, in a slab with about 7 Å or more of each. At 1.63 guests per nm², a learned potential proposed the guest's sites, r²SCAN relaxed 7 of them, and the lowest sound one was taken. Each denser cell starts from that site in a smaller repeat, with no new search, so it needn't be the lowest form at its coverage, and whether it would form wasn't calculated. Every cell was relaxed as a bicrystal with guests at one of its two boundaries, whose grains could part and slide, and then between perfect crystals as the clean one was. The guests are an ordered array, and not a random one. The dilute guest had no moment over 0.1 μB, so no cell has spin.", "tests": "On 15 ordered grain boundaries in 11 conductors, 25 Å of each crystal in the slab changed the resistance by at most 0.5%. Relaxing a region about 10 Å thicker around each of those boundaries changed its resistance by at most 2%. As a second code, SIESTA with TBtrans repeated 200 of our smaller ordered boundaries in PBEsol, on the same structures and by the same formula. Of those, 95 had a guest, and 183 were drawn at random. It gave no result on 2 more. Our DFT code's whole resistance differed from SIESTA's by a median 1.3%, and by at most 20%. In seven null tests, in which the guest was the host's own atom in a shaken supercell, the resistance came within 1.5% of the clean boundary's, and our margin for a real change is twice that. Without the refined run, what the guests add in the main method moved by a median 0.2% of the clean boundary's resistance, and by at most 3%, in 51 cells of 19 cases. A null test at copper's coherent twin was then 3.6% off, so without that run the margin is 7% at a boundary that reflects under a tenth.", "lab_check": "We found no usable measurement of what a known amount of an impurity adds to a boundary's resistance. On elemental metals' clean boundaries this method missed its lab check, as in earlier studies, since real polycrystals resisted up to several times as much.", "the_dilute_site": {"about": "In r²SCAN, PBEsol and RPBE, on r²SCAN's structures, scaled to each method's lattice, at a fixed length and at 0 K. A negative energy favours the boundary over the guest's lowest site in the bulk. In 20 tests, twice the area moved such an energy by about 0.04 eV on average (3 to 6% of the mean size), and by 0.2 eV at most. The lab check above isn't of these energies.", "sort": "in place of Mo", "distance_from_the_boundary's_plane_A": 0.78, "segregation_energy_eV": {"r²SCAN": -0.21, "PBEsol": -0.25, "RPBE": -0.2}}, "by_coverage": [{"guests_per_nm2": 1.63, "guests'_spacing_along_their_rows_and_between_those_A": [8.2, 7.5], "doubts": ["Some of these results are doubtful; see the notes after them."], "results": {"r²SCAN": {"specific_resistance_fOhm_m2": 0.817, "conductance_per_fOhm_m2": 0.6143, "perfect_crystal's_ballistic_conductance_per_fOhm_m2": 1.23, "percent_of_channels_reflected": 50.2, "program's_estimate_of_the_k_sum's_error_in_the_conductance_percent": 0.8}, "PBEsol": {"specific_resistance_fOhm_m2": 0.785, "conductance_per_fOhm_m2": 0.6365, "perfect_crystal's_ballistic_conductance_per_fOhm_m2": 1.27, "percent_of_channels_reflected": 49.9, "program's_estimate_of_the_k_sum's_error_in_the_conductance_percent": 0.8}, "LAK": {"specific_resistance_fOhm_m2": 0.859, "conductance_per_fOhm_m2": 0.5887, "perfect_crystal's_ballistic_conductance_per_fOhm_m2": 1.19, "percent_of_channels_reflected": 50.6, "program's_estimate_of_the_k_sum's_error_in_the_conductance_percent": 0.8}}, "clean_boundary's_specific_resistance_fOhm_m2": {"r²SCAN": 0.851, "PBEsol": 0.82, "LAK": 0.897}, "added_resistance_fOhm_m2": {"r²SCAN": -0.033, "PBEsol": -0.035, "LAK": -0.038}, "added_as_percent_of_the_clean": {"r²SCAN": -4, "PBEsol": -4, "LAK": -4}, "agreement": "All 3 methods with a value have it lower the resistance, by 4%.", "in_r²SCAN": {"guest's_neighbours_within_1.25_times_its_shortest_bonds_A": {"Mo": [2.64, 2.82, 2.94, 2.94, 3.06, 3.1, 3.1, 3.13, 3.26, 3.26, 3.3, 3.3]}, "widening_over_the_clean_boundary_A": -0.01, "grains'_slide_from_the_start_A": 0.06, "largest_change_in_a_distance_under_3.5_A_from_the_start_A": 0.04, "guest's_Bader_charge_e": 0.76}, "notes_on_the_results": {"doubts": ["In r²SCAN and PBEsol and LAK this cell or the clean one lacks the second, refined self-consistent run, so their difference is less sure."]}}, {"guests_per_nm2": 3.27, "guests'_spacing_along_their_rows_and_between_those_A": [4.5, 6.9], "doubts": ["Some of these results are doubtful; see the notes after them."], "results": {"r²SCAN": {"specific_resistance_fOhm_m2": 0.724, "conductance_per_fOhm_m2": 0.6533, "perfect_crystal's_ballistic_conductance_per_fOhm_m2": 1.24, "percent_of_channels_reflected": 47.3, "program's_estimate_of_the_k_sum's_error_in_the_conductance_percent": 0.7}, "PBEsol": {"specific_resistance_fOhm_m2": 0.694, "conductance_per_fOhm_m2": 0.6763, "perfect_crystal's_ballistic_conductance_per_fOhm_m2": 1.27, "percent_of_channels_reflected": 46.9, "program's_estimate_of_the_k_sum's_error_in_the_conductance_percent": 0.8}, "LAK": {"specific_resistance_fOhm_m2": 0.762, "conductance_per_fOhm_m2": 0.6259, "perfect_crystal's_ballistic_conductance_per_fOhm_m2": 1.2, "percent_of_channels_reflected": 47.7, "program's_estimate_of_the_k_sum's_error_in_the_conductance_percent": 0.7}}, "clean_boundary's_specific_resistance_fOhm_m2": {"r²SCAN": 0.851, "PBEsol": 0.82, "LAK": 0.897}, "added_resistance_fOhm_m2": {"r²SCAN": -0.127, "PBEsol": -0.126, "LAK": -0.135}, "added_as_percent_of_the_clean": {"r²SCAN": -15, "PBEsol": -15, "LAK": -15}, "agreement": "All 3 methods with a value have it lower the resistance, by 15%.", "in_r²SCAN": {"guest's_neighbours_within_1.25_times_its_shortest_bonds_A": {"Mo": [2.63, 2.83, 2.96, 2.96, 3.04, 3.11, 3.11, 3.18, 3.21, 3.21, 3.32, 3.32]}, "widening_over_the_clean_boundary_A": -0.02, "grains'_slide_from_the_start_A": 0.14, "largest_change_in_a_distance_under_3.5_A_from_the_start_A": 0.15, "guest's_Bader_charge_e": 0.77}, "notes_on_the_results": {"doubts": ["In r²SCAN and PBEsol and LAK this cell or the clean one lacks the second, refined self-consistent run, so their difference is less sure."]}}], "the_boundary": {"about": "In r²SCAN, for the clean boundary in the periodic bicrystal. A bond joins atoms within 3.8 Å. An atom is disturbed if its neighbours lie, as a root mean square, over a tenth of the shortest bond from their places in either grain.", "lattice_constants_A": [3.151, 3.151, 3.151], "energy_J_m2": 2.155, "excess_volume_A3_per_A2": 0.3, "repeat's_area_A2": 30.6, "the_boundary's_plane_is": "no mirror or glide plane", "disturbed_atoms_per_nm2": 32.7, "net_bonds_missing_per_nm2": 13.1, "shortest_distances_A": {"bicrystal": {"Mo–Mo": 2.55}, "bulk": {"Mo–Mo": 2.73}}}, "structure_at_3.27_guests_per_nm2": {"guest's_place_among_the_atoms_between_counted_from_0": 21, "repeat_in_the_plane_A": [[4.4559, 0.0, 0.0], [0.0, 6.867, 0.0]], "lower_crystal": {"fills_the_heights_below_A": 4.003, "vectors_A": [[-4.4559, 0.0, 0.0], [0.0, -6.867, 0.0], [2.2279, 2.1685, 0.5111]], "atoms_A": [["Mo", 3.343, 3.537, 6.815]]}, "atoms_between_A": [["Mo", 1.115, 6.432, 4.259], ["Mo", 3.343, 1.736, 4.769], ["Mo", 1.115, 3.905, 5.282], ["Mo", 3.343, 6.076, 5.797], ["Mo", 1.115, 1.375, 6.303], ["Mo", 3.343, 3.539, 6.819], ["Mo", 1.115, 5.711, 7.319], ["Mo", 3.343, 1.004, 7.851], ["Mo", 1.115, 3.178, 8.353], ["Mo", 3.343, 5.348, 8.859], ["Mo", 1.115, 0.652, 9.385], ["Mo", 3.343, 2.822, 9.891], ["Mo", 1.115, 5.014, 10.347], ["Mo", 3.343, 0.296, 10.945], ["Mo", 1.115, 2.45, 11.419], ["Mo", 3.343, 4.678, 11.866], ["Mo", 1.115, 6.819, 12.521], ["Mo", 3.343, 2.004, 12.95], ["Mo", 1.115, 4.336, 13.247], ["Mo", 3.343, 3.839, 14.595], ["Mo", 1.115, 1.75, 14.598], ["Ta", 3.343, 6.464, 14.81], ["Mo", 1.115, 4.297, 15.982], ["Mo", 3.343, 2.009, 16.298], ["Mo", 1.115, 6.781, 16.733], ["Mo", 3.343, 4.619, 17.396], ["Mo", 1.115, 2.412, 17.827], ["Mo", 3.343, 0.257, 18.283], ["Mo", 1.115, 4.97, 18.896], ["Mo", 3.343, 2.785, 19.364], ["Mo", 1.115, 0.62, 19.858], ["Mo", 3.343, 5.319, 20.398], ["Mo", 1.115, 3.142, 20.892], ["Mo", 3.343, 0.972, 21.396], ["Mo", 1.115, 5.677, 21.93], ["Mo", 3.343, 3.507, 22.431], ["Mo", 1.115, 1.342, 22.944], ["Mo", 3.343, 6.044, 23.456], ["Mo", 1.115, 3.869, 23.963]], "upper_crystal": {"fills_the_heights_above_A": 24.221, "vectors_A": [[4.4559, 0.0, 0.0], [0.0, 6.867, 0.0], [-2.2279, -2.1685, 0.5111]], "atoms_A": [["Mo", 1.115, 3.147, 20.899]]}}, "run_times": ["r²SCAN relaxation between two leads, in our DFT code (67 atoms): 13 s on one H200.", "r²SCAN relaxation of a bicrystal and its third vector, in our DFT code (108 atoms): 22 s on one H100.", "r²SCAN relaxation of a bicrystal and its third vector, in our DFT code (108 atoms): 139 s on 32 vCPUs (Intel Xeon).", "r²SCAN relaxation between two leads, in our DFT code, 2 runs (67 to 134 atoms): 15 to 19 s each on one H100.", "r²SCAN transmission in our DFT code, 2 runs (97 to 194 atoms): 123 to 157 s each on one H100.", "PBEsol transmission in our DFT code, 3 runs (97 to 194 atoms): 62 to 174 s each on one H100.", "LAK transmission in our DFT code, 2 runs (97 to 194 atoms): 141 to 267 s each on one H100.", "r²SCAN transmission in our DFT code (97 atoms): 1,720 s on 32 vCPUs (Intel Xeon).", "LAK transmission in our DFT code (97 atoms): 2,414 s on 32 vCPUs (Intel Xeon).", "r²SCAN relaxation of a bicrystal and its third vector, in our DFT code, 2 runs (54 atoms): 66 to 217 s each on 16 vCPUs (AMD EPYC, Intel Xeon)."]}